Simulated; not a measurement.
{"series": "Core levels after adsorption of hexyne on hydroxylated amorphous oxides", "what_changes": "the oxide", "about": "These values are gathered from the members' own records, and the series may have further members that aren't given here. A pair of members is compared in the methods that have both. The methods disagree on it if two put it in opposite orders, each by more than any stated margin, and it's otherwise too close to tell if one is within that margin. Signs are counted likewise. A percentage is null where the mean size is within the margin. Agreement between methods doesn't show that they're right.", "quantities": [{"quantity": "C 1s binding energy from the clean face's vacuum level, in eV", "methods_and_checks": ["Plane-wave PAW DFT in VASP 6.6.1, as the difference of total energies with and without a core hole, corrected on a surface for the hole's periodic images. Each functional takes the same structure, which r²SCAN+rVV10 in our DFT code relaxed, mostly from a learned potential's proposal. Each element's binding energies are tied to one measured line, so the functionals' agreement on their size shows little, and it's their changes between members that test them. The runs have a frozen core, and on our test molecules r²SCAN's 2p shifts of Al, Si, P and S were on average 6 to 7% larger than all-electron PySCF's, by up to 0.6 eV, and some metals' were off by as large a share or more. A small shift whose initial- and final-state parts nearly cancel can be off by a larger one. A member with unlike atoms of an element gives the sort that its note names. Unless the quantity names an element, that atom can be of another element from one member to the next, as the one that binds comes first. Outside metals each face has its own zero, its vacuum level, so a change of binding energy between faces includes that of their potentials, and spectra wouldn't show it as it stands. Members can differ in their site and coverage, and their own records have the known errors."], "members": [{"member": "amorphous SiO₂ with 4.1 OH per nm²", "note": "1s of C in hexyne (which has no bond to the surface), bonded to 3 H and C; its sort is unchecked against measurements", "r²SCAN": 290.27, "HSE06": 290.29, "PBEsol": 290.23}, {"member": "amorphous HfO₂ with 6.7 OH per nm²", "note": "1s of C in hexyne (which has no bond to the surface), bonded to 2 H and 2 C; its sort is unchecked against measurements", "r²SCAN": 290.17, "HSE06": 290.19, "PBEsol": 290.08}]}, {"quantity": "shift from free hexyne's C bonded to 3 H and C, in eV", "methods_and_checks": ["Plane-wave PAW DFT in VASP 6.6.1, as the difference of total energies with and without a core hole, corrected on a surface for the hole's periodic images. Each functional takes the same structure, which r²SCAN+rVV10 in our DFT code relaxed, mostly from a learned potential's proposal. Each element's binding energies are tied to one measured line, so the functionals' agreement on their size shows little, and it's their changes between members that test them. The runs have a frozen core, and on our test molecules r²SCAN's 2p shifts of Al, Si, P and S were on average 6 to 7% larger than all-electron PySCF's, by up to 0.6 eV, and some metals' were off by as large a share or more. A small shift whose initial- and final-state parts nearly cancel can be off by a larger one. A member with unlike atoms of an element gives the sort that its note names. Unless the quantity names an element, that atom can be of another element from one member to the next, as the one that binds comes first. Outside metals each face has its own zero, its vacuum level, so a change of binding energy between faces includes that of their potentials, and spectra wouldn't show it as it stands. Members can differ in their site and coverage, and their own records have the known errors."], "members": [{"member": "amorphous SiO₂ with 4.1 OH per nm²", "note": "1s of C in hexyne (which has no bond to the surface), bonded to 3 H and C; counted from free hexyne's C bonded to 3 H and C; its sort is unchecked against measurements", "r²SCAN": -0.32, "HSE06": -0.32, "PBEsol": -0.38}, {"member": "amorphous HfO₂ with 6.7 OH per nm²", "note": "1s of C in hexyne (which has no bond to the surface), bonded to 3 H and C; counted from free hexyne's C bonded to 3 H and C; its sort is unchecked against measurements", "r²SCAN": -1.12, "HSE06": -1.11, "PBEsol": -1.2}], "agreement": {"margin": 0.1, "all methods": {"on_each_member's_sign": {"agree": 2, "disagree": 0}, "on_each_pair's_order": {"agree": 1, "disagree": 0}}, "HSE06 against r²SCAN": {"on_each_member's_sign": {"agree": 2, "disagree": 0}, "on_each_pair's_order": {"agree": 1, "disagree": 0}, "mean_difference": 0.005, "mean_absolute_difference_as_percent_of_the_mean_size": 0.7, "mean_absolute_difference_in_changes_between_members_as_percent_of_their_mean_size": 1.3}, "PBEsol against r²SCAN": {"on_each_member's_sign": {"agree": 2, "disagree": 0}, "on_each_pair's_order": {"agree": 1, "disagree": 0}, "mean_difference": -0.07, "mean_absolute_difference_as_percent_of_the_mean_size": 9.7, "mean_absolute_difference_in_changes_between_members_as_percent_of_their_mean_size": 2.5}}}, {"quantity": "shift from free hexyne's C bonded to 2 H and 2 C, in eV", "methods_and_checks": ["Plane-wave PAW DFT in VASP 6.6.1, as the difference of total energies with and without a core hole, corrected on a surface for the hole's periodic images. Each functional takes the same structure, which r²SCAN+rVV10 in our DFT code relaxed, mostly from a learned potential's proposal. Each element's binding energies are tied to one measured line, so the functionals' agreement on their size shows little, and it's their changes between members that test them. The runs have a frozen core, and on our test molecules r²SCAN's 2p shifts of Al, Si, P and S were on average 6 to 7% larger than all-electron PySCF's, by up to 0.6 eV, and some metals' were off by as large a share or more. A small shift whose initial- and final-state parts nearly cancel can be off by a larger one. A member with unlike atoms of an element gives the sort that its note names. Unless the quantity names an element, that atom can be of another element from one member to the next, as the one that binds comes first. Outside metals each face has its own zero, its vacuum level, so a change of binding energy between faces includes that of their potentials, and spectra wouldn't show it as it stands. Members can differ in their site and coverage, and their own records have the known errors."], "members": [{"member": "amorphous SiO₂ with 4.1 OH per nm²", "note": "1s of C in hexyne (which has no bond to the surface), bonded to 2 H and 2 C; counted from free hexyne's C bonded to 2 H and 2 C; its sort is unchecked against measurements", "r²SCAN": -0.14, "HSE06": -0.14, "PBEsol": -0.2}, {"member": "amorphous HfO₂ with 6.7 OH per nm²", "note": "1s of C in hexyne (which has no bond to the surface), bonded to 2 H and 2 C; counted from free hexyne's C bonded to 2 H and 2 C; its sort is unchecked against measurements", "r²SCAN": -1.12, "HSE06": -1.1, "PBEsol": -1.21}], "agreement": {"margin": 0.1, "all methods": {"on_each_member's_sign": {"agree": 2, "disagree": 0}, "on_each_pair's_order": {"agree": 1, "disagree": 0}}, "HSE06 against r²SCAN": {"on_each_member's_sign": {"agree": 2, "disagree": 0}, "on_each_pair's_order": {"agree": 1, "disagree": 0}, "mean_difference": 0.01, "mean_absolute_difference_as_percent_of_the_mean_size": 1.6, "mean_absolute_difference_in_changes_between_members_as_percent_of_their_mean_size": 2.0}, "PBEsol against r²SCAN": {"on_each_member's_sign": {"agree": 2, "disagree": 0}, "on_each_pair's_order": {"agree": 1, "disagree": 0}, "mean_difference": -0.075, "mean_absolute_difference_as_percent_of_the_mean_size": 11.9, "mean_absolute_difference_in_changes_between_members_as_percent_of_their_mean_size": 3.1}}}, {"quantity": "shift from free hexyne's C bonded to 2 C, in eV", "methods_and_checks": ["Plane-wave PAW DFT in VASP 6.6.1, as the difference of total energies with and without a core hole, corrected on a surface for the hole's periodic images. Each functional takes the same structure, which r²SCAN+rVV10 in our DFT code relaxed, mostly from a learned potential's proposal. Each element's binding energies are tied to one measured line, so the functionals' agreement on their size shows little, and it's their changes between members that test them. The runs have a frozen core, and on our test molecules r²SCAN's 2p shifts of Al, Si, P and S were on average 6 to 7% larger than all-electron PySCF's, by up to 0.6 eV, and some metals' were off by as large a share or more. A small shift whose initial- and final-state parts nearly cancel can be off by a larger one. A member with unlike atoms of an element gives the sort that its note names. Unless the quantity names an element, that atom can be of another element from one member to the next, as the one that binds comes first. Outside metals each face has its own zero, its vacuum level, so a change of binding energy between faces includes that of their potentials, and spectra wouldn't show it as it stands. Members can differ in their site and coverage, and their own records have the known errors."], "members": [{"member": "amorphous SiO₂ with 4.1 OH per nm²", "note": "1s of C in hexyne (which has no bond to the surface), bonded to 2 C; counted from free hexyne's C bonded to 2 C; its sort is unchecked against measurements", "r²SCAN": 0.56, "HSE06": 0.58, "PBEsol": 0.53}, {"member": "amorphous HfO₂ with 6.7 OH per nm²", "note": "1s of C in hexyne (which has no bond to the surface), bonded to 2 C; counted from free hexyne's C bonded to 2 C; its sort is unchecked against measurements", "r²SCAN": -0.68, "HSE06": -0.66, "PBEsol": -0.79}], "agreement": {"margin": 0.1, "all methods": {"on_each_member's_sign": {"agree": 2, "disagree": 0}, "on_each_pair's_order": {"agree": 1, "disagree": 0}}, "HSE06 against r²SCAN": {"on_each_member's_sign": {"agree": 2, "disagree": 0}, "on_each_pair's_order": {"agree": 1, "disagree": 0}, "mean_difference": 0.02, "mean_absolute_difference_as_percent_of_the_mean_size": 3.2, "mean_absolute_difference_in_changes_between_members_as_percent_of_their_mean_size": 0.0}, "PBEsol against r²SCAN": {"on_each_member's_sign": {"agree": 2, "disagree": 0}, "on_each_pair's_order": {"agree": 1, "disagree": 0}, "mean_difference": -0.07, "mean_absolute_difference_as_percent_of_the_mean_size": 11.3, "mean_absolute_difference_in_changes_between_members_as_percent_of_their_mean_size": 6.5}}}]}